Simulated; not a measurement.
{"step": "CHCO* → CHC* + O*", "face": "Cu(111)", "about": "Part of a network of reactions for the thermal atomic layer deposition of Cu on itself. The slab was cut from the crystal at rev-vdW-DF2's lattice (a = 3.608 Å), and is 6.2 Å thick, with its lowest 50% of atoms held. In rev-vdW-DF2's tests of this slab with Cl, CO and an adatom, a finer k-mesh than the energies' moved an energy of adsorption by up to 0.02 eV (1.4%), a wider cell (where the site was the same) by 0.03 eV (2.2%), and more held layers by 0.04 eV (3.0%), where the percentages are of those energies' mean size.", "method": "Plane-wave PAW DFT in our DFT code. rev-vdW-DF2 made the structures and vibrations, from starts that learned potentials proposed, and r²SCAN+rVV10, optB88-vdW and RPBE are single points on those structures. optB88-vdW is close kin to rev-vdW-DF2, so their agreement shows little, and RPBE has no dispersion, so it binds large fragments too weakly. A star marks what is adsorbed. Each fragment is alone in its cell on a clean face, where a film that grows is crowded and rough. Energies are electronic, with no zero-point energy unless they say so. The slab is Cu64, with its lowest 32 atoms held, in a cell of 0.90 nm² by 22.5 Å, with a dipole correction. Its k-mesh is 2×2 shifted for structures and 4×4 shifted for energies, which are extrapolated from a Gaussian smearing of 0.2 eV. Each energy had a search for lower electronic states. rev-vdW-DF2's also tested for a magnet, and the other methods have spin only where it found one. Wavenumbers are with the slab held still, so by the reduced mass the stretch of a bond to one of its atoms is too low, by up to about half where that atom is much the lighter. Reactants and products are each at their lowest found, and apart, from runs that aren't among those timed here. Atoms count as bonded within 1.22 times the sum of their covalent radii plus 0.1 Å, and hollows of different stacking aren't told apart.", "search": "The learned potential PET-MAD began 18 scans and 40 guesses with the bonds half made, and refined the lowest, which it also tried at 24 other places. Another learned potential climbed from 32 copies of the lowest tops. DFT tried 3 of the lowest paths, and a lower one may exist. Moves between sites and conformers are taken to be faster than the step. One calculator jumped between all these structures, which is the likely cause of any warning on its trajectory's energy.", "known_errors": ["Against 15 barriers of small molecules on Ru, Rh, Ir and NiAl, derived from measurements (three are those of functionals that match molecular beams, one of them RPBE), the mean absolute error was 0.41 eV (46% of the mean size) in rev-vdW-DF2, 0.50 (55%) in r²SCAN+rVV10, 0.35 (39%) in optB88-vdW and 0.16 (18%) in RPBE. On average rev-vdW-DF2 put the 7 from the gas 0.56 eV (77%) too low, the 5 splittings on the surface 0.29 eV (31%) too low and the 3 recombinations 0.28 eV (22%) too high. In rev-vdW-DF2, 29 differences between them of over 0.2 eV (0.87 on average) were 58% off, and 86% had the right sign. So rev-vdW-DF2 missed our pass mark (0.2 eV and 25%, with differences under 50% off and 85% right in sign). RPBE met it. Trends between faces are barely tested. No measured case had a halogen, a precursor or a large ligand, or was on Mo or a silicide.", "A random 162 steps were searched again on PET-MAD alone, about three times as hard and from another seed. In rev-vdW-DF2 its top was over 0.1 eV lower (about 14% of a typical barrier) in 24, and that much higher in 11. Only 10 of the lower ones were converged saddles that lead to the products, and those were at most 0.5 eV lower.", "As a test of the program alone, VASP made r²SCAN+rVV10 single points on the same structures for 1099 steps of smaller fragments without spin. Its barriers differed from our DFT code's by a mean 0.004 eV (0.6% of their mean size), and by at most 0.03."], "outcome": "The top is a saddle that was converged on DFT's forces, with a negative curvature along its mode. DFT relaxations from its two sides gave the structures before and after it. Those could stop at 0.05 eV/Å, so either may be a shelf and no true minimum.", "top_above_the_reactants_eV": {"rev-vdW-DF2": 2.31, "r²SCAN+rVV10": 2.19, "optB88-vdW": 2.33, "RPBE": 2.72, "range": "0.53 eV, 22% of their mean size (0.14 eV without RPBE)"}, "reaction_energy_eV": {"rev-vdW-DF2": 0.97, "r²SCAN+rVV10": 0.61, "optB88-vdW": 1.01, "RPBE": 1.4, "range": "0.79 eV, 79% of their mean size (0.40 eV without RPBE)", "signs": "agree"}, "rates": {"about": "By transition-state theory, at kT/h over the highest in free energy of the top and the two sides, with no tunnelling, diffusion or count of equivalent paths. Where two fragments meet, a constant is per site, and is to be multiplied by both coverages. The adsorbate's atoms vibrate harmonically on a rigid slab, with imaginary modes and those under 50 cm⁻¹ raised to that, which understates the entropy of what is loosely bound.", "°C": [200, 300, 400], "forward": {"rev-vdW-DF2_zero_point_change_to_the_top_eV": -0.08, "rev-vdW-DF2_prefactor_over_the_top_at_300_°C_per_s": "4.0e+11", "log10_rate_constant_per_s": {"rev-vdW-DF2": [-12.1, -8.0, -5.0], "r²SCAN+rVV10": [-10.9, -6.9, -4.1], "optB88-vdW": [-12.4, -8.2, -5.2], "RPBE": [-16.5, -11.6, -8.1], "range": [5.6, 4.7, 4.0], "range_without_RPBE": [1.5, 1.3, 1.1]}}, "backward": {"rev-vdW-DF2_zero_point_change_to_the_top_eV": -0.03, "rev-vdW-DF2_prefactor_over_the_top_at_300_°C_per_s": "8.0e+12", "log10_rate_constant_per_s": {"rev-vdW-DF2": [-1.1, 1.4, 3.1], "r²SCAN+rVV10": [-3.7, -0.8, 1.3], "optB88-vdW": [-0.9, 1.5, 3.2], "RPBE": [-0.9, 1.5, 3.2], "range": [2.8, 2.3, 1.9], "range_without_RPBE": [2.8, 2.3, 1.9]}}}, "in_rev-vdW-DF2": {"apart": {"CHCO*": "C to 2 Cu", "CHC*": "C to 3 Cu (×2)", "O*": "O to 3 Cu"}, "along_the_path": {"before": {"eV_against_the_top_on_the_structures_mesh": -2.37, "parting_C3–O4_Å": 1.17, "bonded": "C to 2 Cu"}, "top": {"eV_against_the_top_on_the_structures_mesh": 0.0, "parting_C3–O4_Å": 1.82, "bonded": "C to 2 Cu (×2); O to 3 Cu"}, "after": {"eV_against_the_top_on_the_structures_mesh": -1.26, "parting_C3–O4_Å": 3.8, "bonded": "C to 1 Cu; C to 3 Cu; O to 3 Cu"}}, "at_the_top": {"bonds_to_the_slab_Å": {"C1–Cu(s)": [2.0, 2.3], "C3–Cu(s)": [1.92, 2.01], "O4–Cu(s)": [1.93, 2.07, 2.08]}, "own_bonds_Å": {"C1–H2": 1.09, "C1–C3": 1.34}, "bader_charge_e": -1.26, "bader_charges_e": {"C1": -0.32, "H2": 0.1, "C3": -0.18, "O4": -0.86}, "work_function_eV": {"clean": 5.02, "with_it": 5.13}, "d_band_centre_of_the_bonded_atoms_when_clean_eV": -2.44, "largest_move_of_a_slab_atom_Å": 0.22, "wavenumbers_cm-1": "488i 174 177 296 347 390 422 479 640 861 1397 3089", "structure_Å": "C1 0.00 0.00 1.71; H2 -0.24 0.75 2.47; C3 -0.59 -1.14 1.35; O4 -2.41 -1.12 1.31; Cu(s) -1.39 -0.04 -0.12; Cu(s) 1.27 -0.18 0.17; Cu(s) -0.12 -2.51 0.08; Cu(s) -2.71 -2.56 0.06; Cu(s) -3.90 -0.22 0.17"}}, "run_times": ["a search for a fragment's poses with the learned potential PET-MAD (68 atoms): 314 s on 16 vCPUs (AMD EPYC).", "a search for a step's saddles with the learned potential PET-MAD (68 atoms): 611 s on 16 vCPUs (Intel Xeon).", "rev-vdW-DF2 search for a saddle and its ends in our DFT code, with the learned potential PET-MAD choosing the steps (68 atoms): 863 s on 16 vCPUs (Intel Xeon).", "rev-vdW-DF2 relaxation of a slab in our DFT code (64 atoms): 33 s on 16 vCPUs (AMD EPYC).", "rev-vdW-DF2 single point on a slab in our DFT code, with a search for lower electronic states, 3 runs (64 to 68 atoms): 61 to 579 s each on 16 vCPUs (AMD EPYC, Intel Xeon).", "r²SCAN+rVV10 single point on a slab in our DFT code, with a search for lower electronic states, 2 runs (64 to 68 atoms): 156 to 247 s each on 16 vCPUs (AMD EPYC, Intel Xeon).", "optB88-vdW single point on a slab in our DFT code, with a search for lower electronic states, 2 runs (64 to 68 atoms): 51 to 113 s each on 16 vCPUs (AMD EPYC, Intel Xeon).", "RPBE single point on a slab in our DFT code, with a search for lower electronic states, 2 runs (64 to 68 atoms): 42 to 59 s each on 16 vCPUs (AMD EPYC).", "searches for saddles and their ends with a learned potential, and not DFT (68 atoms): 14 s on one shared H100.", "rev-vdW-DF2 force constants of an adsorbate by finite differences in our DFT code (68 atoms): 337 s on 16 vCPUs (AMD EPYC)."]}